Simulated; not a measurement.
{"formula": "InAl3N4", "space_group": "Cm", "property": "thermal expansion", "method": {"name": "the quasi-harmonic approximation to first order (Grüneisen's relation), by finite displacements in r²SCAN", "program": "The DFT code for the forces and stresses, with our own scripts for the phonons and their sums", "known_error": "In our test of r²SCAN on 31 insulators without moments, mostly simple and all bonded in three dimensions, the mean coefficient near 300 K was typically 9% from the measured one, and nine in ten were within 20%, while the seven whose axes were compared, all uniaxial, were typically 1 × 10⁻⁶/K off along an axis and 4 at worst, which a crystal that expands more may exceed."}, "notes": ["The phonons are frozen waves at 3 special wavevectors, in supercells of up to 32 atoms, with the crystal pulled and pushed by up to 0.8%.", "The modes and the stiffness are kept as at 0 K, so above 300 K a real crystal's coefficient usually rises further than these do.", "The full quasi-harmonic approximation, which lets the crystal soften as it swells and here, as a simplification, takes each frequency as a straight line in the strain, tends to overshoot in insulators.", "The listed modes are at the volume of 0 K, and their Grüneisen parameters are for pressure from all sides. A single mode's is less sure than a group's, above all at a low frequency.", "Left out are defects, melting and other changes of phase, and any anharmonicity beyond the modes' shift with strain.", "A mean coefficient is over the directions, and at one temperature unless a range is named. The bulk moduli are Reuss's bound. Those at 0 and 300 K are the static lattice's at those temperatures' volumes, so they have only the softening that comes from swelling. The modes are grouped by frequency, and their Grüneisen parameters are weighted by heat capacity. Those, the thermal pressures and any compliances are at the volume of 0 K with zero-point motion, and the mean coefficient is the thermal pressure over three times the modulus there.", "Wavevectors q are in the reciprocal axes of the conventional cell.", "The remaining notes are on the crystal's structure and ground state.", "The gap in r²SCAN is typically 20 to 30% too narrow, by our tests."], "caution": "Some of these results are doubtful; see the notes after them.", "structure": {"cell": {"a": 11.774, "b": 3.202, "c": 5.575, "beta": 117.84}, "sites": [["In", "2a", 0, 0, 0], ["Al", "2a", 0.2443, 0, 0.5813], ["Al", "2a", 0.4968, 0, 0.5036], ["Al", "2a", 0.7546, 0, 0.0932], ["N", "2a", 0.2037, 0, 0.2049], ["N", "2a", 0.4232, 0, 0.734], ["N", "2a", 0.6861, 0, 0.6944], ["N", "2a", 0.9375, 0, 0.2983]], "relaxed_in": "r²SCAN", "starting_structure": "an ordered model of a disordered alloy, made by putting other elements into a structure from the Materials Project or the Crystallography Open Database and relaxing it with the learned potential PET-OMat"}, "values": {"mean_linear_expansion_at_300_K_1e-6_per_K": 3.6, "expansion_by_axis_at_300_K_1e-6_per_K": {"a": 3.4, "b": 3.5, "c": 3.8}, "principal_expansions_at_300_K_1e-6_per_K": [3.4, 3.5, 3.9], "mean_linear_expansion_by_temperature_1e-6_per_K": {"100 K": null, "200 K": 2.1, "300 K": 3.6, "400 K": 4.5, "500 K": 5.0, "700 K": 5.6, "1000 K": 5.9, "1300 K": 6.1}, "mean_linear_expansion_from_300_to_1000_K_1e-6_per_K": 5.3, "fully_quasi_harmonic_expansion_at_300_K_1e-6_per_K": 3.6, "mean_gruneisen_parameter_at_300_K": 0.85, "mean_frequency_by_third_of_the_modes_cm-1": {"lowest": 228, "middle": 497, "highest": 682}, "gruneisen_parameter_by_third_of_the_modes": {"lowest": 0.3, "middle": 1.2, "highest": 1.3}, "part_of_mean_expansion_by_third_of_the_modes_1e-6_per_K": {"lowest": 0.7, "middle": 1.7, "highest": 1.2}, "thermal_pressure_at_300_K_MPa_per_K": 2.0, "zero_point_swelling_percent_of_volume": 0.75, "volume_at_300_K_Å3_per_atom": 11.72, "density_at_300_K_g_per_cm3": 4.46, "static_bulk_modulus_GPa": 189, "bulk_modulus_at_0_K_GPa": 184, "bulk_modulus_at_300_K_GPa": 183, "heat_capacity_at_constant_pressure_at_300_K_J_per_K_mol_atoms": 16.5, "specific_heat_at_300_K_J_per_g_K": 0.523, "calculated_wavevectors": [{"at": "q = (1, 0, 0)", "percent_of_zone": 25.0, "modes_as_cm-1_and_gruneisen_parameter": [[86, -0.6], [102, -0.2], [162, -0.1], [164, -0.1], [171, 0.77], [208, -0.14], [298, 0.99], [306, 0.29], [325, 1.03], [359, 0.89], [414, 0.94], [475, 1.16], [552, 1.77], [559, 1.67], [578, 1.22], [584, 1.53], [616, 1.31], [617, 1.62], [645, 1.74], [656, 1.38], [674, 1.19], [722, 1.08], [742, 1.11], [820, 1.12]]}, {"at": "q = (3/4, 1/4, 0)", "percent_of_zone": 50.0, "modes_as_cm-1_and_gruneisen_parameter": [[129, 0.1], [135, 0.2], [162, 0.5], [234, 0.34], [255, 0.6], [308, 0.53], [323, 0.8], [333, 0.54], [382, 0.85], [400, 1.06], [416, 0.97], [447, 1.21], [553, 1.74], [567, 1.59], [590, 1.45], [605, 1.34], [622, 1.39], [629, 1.41], [640, 1.41], [665, 1.34], [674, 1.33], [715, 1.17], [735, 1.2], [789, 1.15]]}, {"at": "q = (1/2, 1/2, 0)", "percent_of_zone": 25.0, "modes_as_cm-1_and_gruneisen_parameter": [[130, 0.0], [155, 0.4], [189, 0.3], [256, 0.13], [306, 0.42], [337, 0.52], [350, 0.69], [363, 0.64], [411, 0.85], [440, 1.12], [451, 1.08], [494, 1.1], [546, 1.84], [557, 1.63], [592, 1.4], [598, 1.38], [625, 1.56], [640, 1.47], [648, 1.36], [669, 1.25], [686, 1.26], [701, 1.08], [708, 1.26], [732, 1.28]]}]}, "ground_state": {"method": "r²SCAN", "program": "dft", "energy_above_hull_meV_per_atom": 85, "magnetic_order": "none"}, "notes_on_the_results": {"notes": ["As a check, a set that samples the zone more coarsely (one special wavevector, in a supercell of 16 atoms) gives a mean coefficient of 3.6 × 10⁻⁶/K and a mean Grüneisen parameter of 0.88, both at 300 K. In one direction the two sets' coefficients differ by up to 0.9 × 10⁻⁶/K. Both sets were chosen by the learned potentials PET-OMAD and PET-MAD, which give 4.3 and 3.1 × 10⁻⁶/K for the mean coefficient at 300 K, on structures that the potentials relaxed and DFT didn't.", "At 100 K these wavevectors give a mean coefficient of 0.4 × 10⁻⁶/K, which may be far off and isn't counted as a result, since they stand poorly for the lowest modes.", "In the coarser set of wavevectors, the Grüneisen parameters of the groups of modes differ by up to 0.04, and their mean frequencies by up to 14%.", "Modes with a negative Grüneisen parameter cancel 2% of what the rest adds to the mean coefficient. In the coarser set that share is 0%.", "In so low a symmetry the expansion's principal directions needn't be the cell's axes. That of the lowest coefficient lies at 7° to a, 90° to b and 70° to c, and that of the highest at 83° to a, 90° to b and 20° to c. At the rate that holds at 300 K, β changes by −0.01° for each 1000 K.", "In DFT the crystal has no imaginary mode at the wavevectors that were calculated for these numbers, near the volume that zero-point motion gives it. It is stable throughout the zone in the learned potentials PET-OMAD, PET-MAD and PET-OMat, on structures that the potentials relaxed and DFT didn't.", "A separate calculation of its harmonic spectrum, by frozen waves, found no imaginary mode at its own wavevectors."]}, "run_times": {"this_property": ["The learned potential PET-OMAD, relaxation, and quasi-harmonic phonons in supercells (8-atom unit cell): 2.5 min on 4 vCPUs (AMD EPYC).", "The learned potential PET-MAD, relaxation, and quasi-harmonic phonons in supercells (8-atom unit cell): 3.7 min on 4 vCPUs (AMD EPYC).", "The learned potential PET-OMat, relaxation, and quasi-harmonic phonons in supercells (8-atom unit cell): 2.2 min on 4 vCPUs (Intel Xeon).", "r²SCAN single point, 580 runs: from 8 s (8 atoms, 240 k-points) to 2.5 min (32 atoms, 48 k-points) on 4 vCPUs, summing to 5.9 h.", "Together these used 24 vCPU-hours."]}}